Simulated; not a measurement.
{"formula": "Cs4Pb3Cl10", "space_group": "I4/mmm", "property": "electric field gradients and quadrupole couplings", "method": {"name": "r²SCAN+rVV10", "program": "dft", "known_error": "In our tests on 74 crystals, 83 quadrupole couplings of various elements lay typically 10% from the measured ones, and within 25% four times in five, though small ones can be far off."}, "notes": ["The gradients are for atoms at rest. Vzz is the tensor's principal value of largest size. A coupling is the size of eQVzz/h, for the isotope's tabulated quadrupole moment Q (Stone, IAEA, INDC(NDS)-0833, 2021). A site's number counts its element's sites in the structure's order.", "Spin–orbit coupling is left out, which can move the gradients at and beside Pb. In our tests it moved some heavy elements' by next to nothing, and Bi's in Bi₂Se₃ by over half.", "We haven't compared a gradient at Pb1 and Pb2 with measurement, so the known error doesn't cover it.", "The remaining notes are on the crystal's structure and ground state.", "Without spin–orbit coupling, the gap in r²SCAN+rVV10 of a halide of Tl or Pb is typically about 10% too narrow.", "With spin–orbit coupling a gap in r²SCAN+rVV10 is usually too narrow, so it needn't be nearer the real one than the gap without."], "values": {"sites": {"Cs1": {"Vzz_1e21_V_per_m2": -4.37, "asymmetry": 0.0, "isotope": "133Cs", "quadrupole_coupling_size_MHz": 0.363, "highest_NQR_line_MHz": 0.078}, "Cs2": {"Vzz_1e21_V_per_m2": 0.79, "asymmetry": 0.0, "isotope": "133Cs", "quadrupole_coupling_size_MHz": 0.065, "highest_NQR_line_MHz": 0.014}, "Pb1": {"Vzz_1e21_V_per_m2": -1.28, "asymmetry": 0.0}, "Pb2": {"Vzz_1e21_V_per_m2": -4.29, "asymmetry": 0.0}, "Cl1": {"Vzz_1e21_V_per_m2": 7.55, "asymmetry": 0.06, "Vzz_axis": "at right angles to c (towards a neighbouring Pb)", "isotope": "35Cl", "quadrupole_coupling_size_MHz": 14.9, "highest_NQR_line_MHz": 7.46}, "Cl2": {"Vzz_1e21_V_per_m2": 7.51, "asymmetry": 0.0, "Vzz_axis": "along c (towards a neighbouring Pb)", "isotope": "35Cl", "quadrupole_coupling_size_MHz": 14.8, "highest_NQR_line_MHz": 7.42}, "Cl3": {"Vzz_1e21_V_per_m2": 4.25, "asymmetry": 0.0, "Vzz_axis": "along c (towards a neighbouring Pb)", "isotope": "35Cl", "quadrupole_coupling_size_MHz": 8.4, "highest_NQR_line_MHz": 4.2}, "Cl4": {"Vzz_1e21_V_per_m2": 7.48, "asymmetry": 0.11, "Vzz_axis": "at right angles to c (towards a neighbouring Pb)", "isotope": "35Cl", "quadrupole_coupling_size_MHz": 14.8, "highest_NQR_line_MHz": 7.4}}}, "structure": {"cell": {"a": 5.616, "c": 39.421}, "sites": [["Cs", "4e", 0, 0, 0.3005], ["Cs", "4e", 0, 0, 0.4312], ["Pb", "2a", 0, 0, 0], ["Pb", "4e", 0, 0, 0.1439], ["Cl", "4c", 0, 0.5, 0], ["Cl", "4e", 0, 0, 0.0714], ["Cl", "4e", 0, 0, 0.2151], ["Cl", "8g", 0, 0.5, 0.1393]], "relaxed_in": "r²SCAN+rVV10", "starting_structure": "a calculated one from the Alexandria database"}, "ground_state": {"method": "r²SCAN+rVV10", "program": "dft", "energy_above_hull_meV_per_atom": 25, "magnetic_order": "none"}, "notes_on_the_results": {"notes": ["By Löwdin's projections, Cl1's p orbital along the axis of Vzz holds 1.71 electrons, and the two across it 1.89 each on average; Cl2's p orbital along the axis of Vzz holds 1.71 electrons, and the two across it 1.90 each on average; Cl4's p orbital along the axis of Vzz holds 1.71 electrons, and the two across it 1.88 each on average. These counts move charge from anions to cations, so they compare only between sites with like neighbours, and to about 0.03 electron. In our tests an imbalance of under 0.2 electron followed the gradient poorly."]}, "run_times": {"this_property": ["r²SCAN+rVV10 single point with electric field gradients (17 atoms, 81 k-points): 52 s on 4 vCPUs (Intel Xeon).", "r²SCAN+rVV10 single point (17 atoms, 81 k-points): 56 s on 4 vCPUs (Intel Xeon).", "Together these used 7.2 vCPU-minutes."]}}